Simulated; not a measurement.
{"material": "amorphous SiO₂/largely crystalline HfO₂ with an oxide layer of 75% Th and 25% Mg", "family": "dipole layers between amorphous silica and largely crystalline hafnia", "design": {"dopant": "Th", "codopant": "Mg", "share": 25}, "added_cations_1e14_per_cm2": {"Mg": 1.81, "Th": 5.44}, "method": "Learned potentials made this structure. NEP89 quenched the two films, and PET-MAD relaxed them, and then, with every mass set to 25 u, melted the middle of the stack at 5000 K, held it at 3200 K for 4.5 ps, cooled it to 1400 K in 9 ps and then to 100 K, and relaxed it. r²SCAN at 500 eV (PAW, Γ point, dipole correction) then relaxed it for up to 12 steps, towards 0.12 eV/Å. Atoms tagged 0 stayed where the potentials put them, and those tagged 2 moved as one body. The undoped stacks' and crystalline oxides' values were calculated beforehand in the DFT code, with the same PAW files. A threshold shift is the vacuum step of a blank, which is the same stack with a layer of HfO₂, less this stack's.", "check_against_measurements": "This method missed its check: for six elements, differences between mean shifts were 0.32 V off, where 0.25 was allowed and predicting no change gives 0.44. That supports a large change's direction, and not its size. The other quantities are unchecked. No measured shift was compared for Th.", "limits": "There is no silicon channel, gate metal or fixed charge, and the layer was put at the interface by hand. The potentials have no explicit long-range electrostatics. PET-MAD's energies favour large dipoles more than r²SCAN's do, so it probably exaggerates differences between layers. The slab's free faces can set its gap. The melt's height is fixed by an assumed volume for each oxide, which the added thickness mostly repeats.", "note": "This is one small glass. Its step scatters from glass to glass by 0.6 to 1.2 V, depending on the layer, so only the mean of many is a prediction. A state's shares are as the DFT code divides it among the atoms, and another division would give other shares.", "zero_of_the_shifts": "The blank only adds HfO₂ to HfO₂, which should shift nothing, yet its vacuum step lies 0.26 ± 0.05 V from that of the stack with no layer, for an unknown cause. So the zero of these shifts is unsure by about that much, and those from the blank were mostly more negative than the measured ones.", "threshold_shift_of_all_cells_V": {"mean": -0.426, "standard_error": 0.066, "cells": 126, "mean_from_the_stack_with_no_layer": -0.151}, "r2SCAN": {"vacuum_step_hafnia_less_silica_eV": -0.926, "slab_gap_eV": 3.859, "highest_filled_state_shares": {"Si": 0.01, "O": 0.93, "Hf": 0.01, "Mg": 0.0, "Th": 0.05}, "lowest_empty_state_shares": {"Si": 0.0, "O": 0.44, "Hf": 0.42, "Mg": 0.0, "Th": 0.14}, "threshold_shift_V": -0.927, "largest_force_left_eV_per_angstrom": 0.101, "dopants": {"Mg": {"effective_coordination_number": 5.11, "oxygen_bond_angstrom": 2.081, "share_of_its_oxygens_on_Si": 0.27, "share_of_its_oxygens_on_Hf": 0.73}, "Th": {"effective_coordination_number": 4.83, "oxygen_bond_angstrom": 2.305, "share_of_its_oxygens_on_Si": 0.41, "share_of_its_oxygens_on_Hf": 0.66}}, "Si_O_Si_bridges": 39, "oxygens_on_one_Si": 18, "O_O_bonds": 0}, "structure_from_the_learned_potentials": {"cell_angstrom": [10.5, 10.5, 29.0], "elements": "Si Si Si O O O O O Si O O O O O O O O O Si O Si O O O Si O O O O O Si O Si O O Si Si O Si Si Si O O O Si O O O Si O O Si O Si Si O O O O O O O O Si O O O Si Si O Si Si Hf O O Hf Hf O Hf O O O O O O Hf O Hf O Hf Hf O O Hf Hf O O O O Hf O O Hf O O O O Hf Hf Hf O Hf O O O O O Hf O O O O O Hf O Hf Hf O Hf O O O Hf O Hf O O O O O Hf O O O O O Mg Mg O O O Th O O Th O O O Th Th Th O O O Th O", "tags": "1010001100100101101101001010101101011000111101100110110100011001010110001221222122211212222212121222111211211122111121211121212211112222212111211111111111111111111111", "positions_angstrom": [[5.036, 9.56, 10.65], [5.356, 6.507, 5.783], [5.46, 1.656, 9.112], [4.18, 5.397, 5.622], [1.628, 4.806, 5.55], [1.114, 8.47, 7.717], [4.693, 2.692, 10.105], [3.849, 1.754, 12.297], [8.049, 5.33, 5.995], [6.78, 2.412, 8.448], [2.395, 3.668, 11.4], [6.089, 2.103, 5.931], [2.906, 4.525, 7.846], [1.65, 8.552, 12.692], [0.042, 10.028, 5.918], [7.979, 2.031, 11.062], [5.827, 3.562, 12.914], [6.75, 5.894, 5.189], [2.952, 5.589, 9.059], [9.241, 6.43, 17.724], [1.043, 8.726, 6.125], [5.432, 8.303, 9.651], [2.514, 9.02, 5.565], [9.442, 9.755, 8.251], [0.646, 1.787, 9.488], [4.476, 9.098, 7.469], [3.434, 9.785, 10.838], [7.927, 3.803, 6.503], [9.199, 1.118, 13.14], [8.487, 1.21, 6.7], [1.05, 4.433, 10.844], [2.247, 1.604, 9.888], [0.017, 8.71, 8.875], [0.35, 5.168, 12.069], [3.513, 2.834, 5.909], [3.258, 2.394, 10.919], [8.966, 0.816, 11.561], [0.571, 7.324, 5.464], [4.574, 1.642, 6.282], [4.758, 7.742, 8.303], [4.961, 2.271, 13.402], [10.266, 0.901, 10.514], [5.752, 0.333, 9.952], [2.004, 1.95, 16.046], [0.358, 5.767, 5.903], [0.287, 3.33, 9.888], [1.018, 8.887, 10.164], [5.62, 6.753, 7.365], [9.351, 6.058, 8.429], [1.532, 5.596, 9.806], [8.699, 5.128, 9.582], [4.083, 9.208, 5.888], [4.126, 5.221, 10.125], [0.184, 7.202, 17.37], [9.804, 0.37, 7.122], [9.577, 7.446, 9.272], [4.896, 7.964, 5.164], [0.142, 5.61, 7.524], [4.504, 1.344, 7.887], [8.43, 9.78, 11.382], [6.027, 6.34, 11.204], [0.369, 1.413, 7.827], [4.37, 0.25, 5.464], [4.403, 6.231, 11.416], [9.456, 5.36, 5.168], [10.389, 7.474, 15.79], [3.315, 7.041, 8.469], [2.271, 8.668, 11.213], [2.652, 3.293, 15.434], [8.207, 6.273, 7.315], [3.06, 4.377, 6.223], [7.349, 2.369, 6.911], [5.759, 9.538, 14.098], [9.938, 5.128, 23.78], [6.441, 7.935, 23.836], [7.914, 10.248, 19.626], [1.191, 9.086, 23.404], [9.94, 10.378, 23.781], [8.188, 3.836, 23.409], [9.477, 2.935, 16.66], [1.19, 7.616, 22.014], [1.188, 5.092, 21.822], [2.938, 5.129, 23.776], [4.639, 2.049, 18.338], [4.043, 9.724, 14.98], [2.94, 1.253, 22.306], [9.711, 0.879, 20.185], [8.192, 9.085, 23.409], [6.436, 2.686, 23.836], [6.439, 1.249, 22.311], [1.189, 3.836, 23.404], [8.187, 2.365, 22.022], [0.728, 8.605, 18.121], [2.94, 6.503, 22.306], [8.382, 6.401, 19.519], [4.698, 10.342, 21.823], [6.353, 1.272, 20.193], [2.94, 7.939, 23.831], [4.695, 5.093, 21.824], [4.69, 3.836, 23.406], [4.922, 5.314, 15.501], [3.011, 6.463, 20.23], [1.449, 10.062, 19.491], [8.19, 7.616, 22.02], [6.316, 6.371, 20.113], [5.932, 1.044, 13.803], [8.189, 5.089, 21.826], [6.151, 5.554, 13.918], [7.951, 4.322, 16.805], [2.506, 2.306, 18.241], [4.692, 7.617, 22.018], [9.937, 1.25, 22.309], [3.241, 9.113, 19.923], [8.437, 4.047, 18.916], [3.228, 3.885, 16.903], [5.891, 9.279, 19.307], [8.189, 10.34, 21.826], [3.307, 6.037, 16.409], [6.439, 5.126, 23.783], [7.699, 5.734, 15.424], [3.046, 0.068, 17.946], [9.384, 7.533, 13.328], [1.188, 10.342, 21.822], [9.637, 2.32, 18.595], [9.943, 7.938, 23.832], [4.562, 0.28, 19.502], [4.693, 9.086, 23.407], [1.187, 2.365, 22.015], [1.515, 5.198, 19.669], [3.235, 3.934, 19.541], [0.827, 1.024, 18.244], [10.207, 6.226, 20.22], [6.441, 6.5, 22.31], [4.69, 2.367, 22.017], [9.939, 6.501, 22.308], [6.44, 10.376, 23.785], [2.941, 10.379, 23.775], [4.245, 7.095, 17.773], [2.938, 2.689, 23.83], [2.776, 1.206, 20.17], [4.606, 7.624, 19.579], [8.309, 0.799, 17.983], [9.94, 2.688, 23.833], [8.476, 8.384, 19.41], [7.452, 9.566, 15.214], [1.395, 6.106, 17.755], [8.376, 7.632, 15.078], [5.195, 3.407, 16.417], [3.229, 7.333, 11.118], [6.595, 7.546, 13.789], [6.11, 4.463, 17.85], [8.62, 1.061, 15.294], [7.828, 5.284, 12.589], [4.269, 5.853, 12.961], [7.25, 4.05, 10.941], [5.742, 9.205, 12.047], [6.99, 2.911, 15.81], [1.974, 4.625, 14.854], [0.937, 6.652, 13.728], [5.462, 3.749, 19.742], [2.021, 9.888, 15.939], [0.027, 10.461, 15.505], [0.845, 3.452, 18.927], [2.466, 7.451, 15.367], [7.909, 7.678, 11.744], [4.067, 2.764, 14.721]]}, "structure_after_r2SCAN": {"cell_angstrom": [10.5, 10.5, 29.0], "elements": "Si Si Si O O O O O Si O O O O O O O O O Si O Si O O O Si O O O O O Si O Si O O Si Si O Si Si Si O O O Si O O O Si O O Si O Si Si O O O O O O O O Si O O O Si Si O Si Si Hf O O Hf Hf O Hf O O O O O O Hf O Hf O Hf Hf O O Hf Hf O O O O Hf O O Hf O O O O Hf Hf Hf O Hf O O O O O Hf O O O O O Hf O Hf Hf O Hf O O O Hf O Hf O O O O O Hf O O O O O Mg Mg O O O Th O O Th O O O Th Th Th O O O Th O", "tags": "1010001100100101101101001010101101011000111101100110110100011001010110001221222122211212222212121222111211211122111121211121212211112222212111211111111111111111111111", "positions_angstrom": [[5.089, 9.498, 10.618], [5.356, 6.507, 5.783], [5.48, 1.612, 9.099], [4.18, 5.397, 5.622], [1.628, 4.806, 5.55], [1.114, 8.47, 7.717], [4.741, 2.665, 10.085], [3.898, 1.6, 12.199], [8.049, 5.33, 5.995], [6.78, 2.412, 8.448], [2.442, 3.589, 11.358], [6.089, 2.103, 5.931], [2.906, 4.525, 7.846], [1.743, 8.599, 12.719], [0.042, 10.028, 5.918], [8.019, 1.879, 10.92], [5.884, 3.397, 12.772], [6.75, 5.894, 5.189], [2.952, 5.585, 9.058], [9.399, 6.042, 17.543], [1.043, 8.726, 6.125], [5.486, 8.244, 9.629], [2.514, 9.02, 5.565], [9.442, 9.755, 8.251], [0.697, 1.732, 9.454], [4.476, 9.098, 7.469], [3.482, 9.703, 10.758], [7.927, 3.803, 6.503], [9.31, 1.019, 12.998], [8.487, 1.21, 6.7], [1.083, 4.341, 10.813], [2.302, 1.549, 9.822], [0.017, 8.71, 8.875], [0.37, 5.016, 12.054], [3.513, 2.834, 5.909], [3.3, 2.32, 10.869], [9.019, 0.688, 11.449], [0.571, 7.324, 5.464], [4.574, 1.642, 6.282], [4.758, 7.742, 8.303], [5.062, 2.084, 13.27], [10.347, 0.796, 10.443], [5.782, 0.28, 9.912], [2.105, 1.712, 15.835], [0.358, 5.767, 5.903], [0.318, 3.266, 9.848], [1.036, 8.802, 10.174], [5.62, 6.753, 7.365], [9.351, 6.058, 8.429], [1.535, 5.554, 9.815], [8.724, 5.127, 9.578], [4.083, 9.208, 5.888], [4.132, 5.185, 10.09], [0.313, 6.883, 17.208], [9.804, 0.37, 7.122], [9.571, 7.448, 9.254], [4.896, 7.964, 5.164], [0.142, 5.61, 7.524], [4.504, 1.344, 7.887], [8.497, 9.657, 11.254], [6.05, 6.243, 11.167], [0.369, 1.413, 7.827], [4.37, 0.25, 5.464], [4.431, 6.157, 11.399], [9.456, 5.36, 5.168], [10.493, 7.19, 15.644], [3.315, 7.041, 8.469], [2.31, 8.635, 11.212], [2.755, 3.073, 15.269], [8.207, 6.273, 7.315], [3.06, 4.377, 6.223], [7.349, 2.369, 6.911], [5.872, 9.364, 14.012], [10.124, 4.722, 23.548], [6.627, 7.528, 23.603], [8.08, 9.905, 19.377], [1.377, 8.68, 23.172], [10.126, 9.971, 23.549], [8.374, 3.429, 23.176], [9.614, 2.676, 16.479], [1.376, 7.21, 21.781], [1.374, 4.685, 21.59], [3.124, 4.722, 23.543], [4.817, 1.74, 18.078], [4.174, 9.549, 14.867], [3.126, 0.846, 22.073], [9.895, 0.503, 19.952], [8.377, 8.678, 23.176], [6.622, 2.279, 23.604], [6.624, 0.842, 22.078], [1.375, 3.43, 23.171], [8.373, 1.958, 21.79], [0.827, 8.276, 17.968], [3.126, 6.096, 22.073], [8.543, 6.056, 19.336], [4.884, 9.935, 21.591], [6.532, 0.889, 19.957], [3.126, 7.532, 23.599], [4.881, 4.686, 21.592], [4.876, 3.429, 23.174], [5.043, 5.044, 15.361], [3.199, 6.098, 20.005], [1.605, 9.747, 19.256], [8.376, 7.209, 21.787], [6.484, 6.007, 19.905], [6.046, 0.865, 13.648], [8.374, 4.682, 21.593], [6.248, 5.395, 13.804], [8.093, 4.087, 16.629], [2.663, 1.988, 18.023], [4.878, 7.21, 21.785], [10.123, 0.843, 22.076], [3.418, 8.774, 19.642], [8.551, 3.69, 18.746], [3.343, 3.625, 16.74], [6.058, 8.931, 19.034], [8.375, 9.933, 21.594], [3.411, 5.774, 16.211], [6.625, 4.72, 23.55], [7.797, 5.539, 15.285], [3.186, -0.223, 17.701], [9.489, 7.39, 13.183], [1.374, 9.935, 21.589], [9.788, 2.005, 18.385], [10.128, 7.531, 23.599], [4.721, -0.076, 19.199], [4.879, 8.68, 23.174], [1.373, 1.958, 21.782], [1.694, 4.846, 19.45], [3.394, 3.572, 19.343], [0.984, 0.704, 18.011], [10.381, 5.862, 20.003], [6.627, 6.093, 22.077], [4.876, 1.96, 21.784], [10.125, 6.094, 22.075], [6.626, 9.97, 23.552], [3.127, 9.972, 23.542], [4.423, 6.741, 17.583], [3.123, 2.282, 23.597], [2.97, 0.852, 19.947], [4.782, 7.289, 19.369], [8.47, 0.486, 17.754], [10.126, 2.281, 23.601], [8.611, 8.031, 19.18], [7.557, 9.371, 15.118], [1.541, 5.799, 17.554], [8.481, 7.456, 14.944], [5.326, 3.153, 16.24], [3.222, 7.255, 11.159], [6.685, 7.381, 13.679], [6.265, 4.2, 17.654], [8.718, 0.849, 15.148], [7.884, 5.138, 12.47], [4.307, 5.729, 12.927], [7.271, 3.903, 10.856], [5.8, 9.097, 11.984], [7.134, 2.707, 15.603], [2.093, 4.424, 14.709], [1.049, 6.543, 13.603], [5.636, 3.405, 19.523], [2.088, 9.675, 15.681], [0.079, 10.18, 15.303], [0.994, 3.122, 18.713], [2.578, 7.242, 15.225], [7.989, 7.524, 11.626], [4.187, 2.545, 14.592]]}, "run_times": ["melt and quench of 2 cells with the learned potential PET-MAD, 64 runs (166 atoms): 3,061 to 6,061 s each on 4 vCPUs (AMD EPYC, Intel Xeon).", "r²SCAN relaxation, 127 runs (166 atoms): 162 to 914 s each on 16 vCPUs (AMD EPYC, Intel Xeon).", "HSE06 single point, 4 runs (166 atoms): 492 to 948 s each on 16 vCPUs (AMD EPYC, Intel Xeon)."]}